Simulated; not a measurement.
{"formula": "Cs2PuF6", "space_group": "P-3m1", "property": "refractive index and optical absorption", "method": {"name": "r²SCAN by independent particles, moved to HSE06's gap, without excitons, local fields, phonons or spin–orbit coupling", "program": "dft", "known_error": "We have no test on magnets, and in our tests on 54 other crystals with direct gaps over 1.2 eV, it missed the refractive index measured below the gap by 3% on average."}, "notes": ["Spin–orbit coupling, which is left out, splits a partly filled f shell, and may change the gap and this spectrum markedly.", "The onsets share the error of HSE06's gap. We have no test on such magnets, and in our tests on four magnetic dioxides of actinides HSE06 missed the measured gap by 0.3 eV on average.", "The remaining notes are on the crystal's structure and ground state.", "A partly filled 5f shell has several states in r²SCAN, and a calculation can end in one that is up to 0.1 eV per atom above the lowest, with another gap and another ranking of the magnetic orders.", "r²SCAN puts the filled 5f levels of plutonium too high and the empty ones too low, so the real gap may be much wider than r²SCAN's, as it was by 1.5 to 2 eV in our tests of three dioxides.", "r²SCAN can choose the wrong magnetic order, or give one to a crystal that really has none."], "caution": "Some of these results are doubtful; see the notes after them.", "values": {"refractive_index_at_long_wavelengths": 1.52, "electronic_permittivity": 2.31, "refractive_index_at_589_nm": 1.53, "refractive_index_at_589_nm_by_polarisation": {"across c": 1.54, "along c": 1.51}, "birefringence_at_long_wavelengths": 0.033, "birefringence_at_589_nm": 0.035, "abbe_number": 78, "onset_of_direct_absorption_at_1_per_μm_eV": 6.89, "onset_above_band_gap_eV": 2.91, "onset_of_direct_absorption_at_10_per_μm_eV": 7.66, "direct_absorption_at_589_nm_per_μm": 0, "efficiency_of_an_ideal_solar_cell_0.5_μm_thick_by_direct_absorption_percent": 0.0}, "structure": {"cell": {"a": 6.616, "c": 4.917}, "sites": [["Cs", "2d", "1/3", "2/3", 0.2953], ["Pu", "1a", 0, 0, 0], ["F", "6i", 0.1603, 0.8397, 0.7693]], "relaxed_in": "r²SCAN", "starting_structure": "a calculated one, made by putting other elements into a structure from the Materials Project or the Crystallography Open Database and relaxing it with the learned potential PET-OMat"}, "ground_state": {"method": "r²SCAN", "program": "dft", "energy_above_hull_meV_per_atom": 0, "magnetic_order": "ferromagnetic", "kind_of_order_is_decided_in_this_method": false}, "notes_on_the_results": {"notes": ["Every transition is moved up by 2.38 eV, which makes the least direct gap 3.98 eV, as in HSE06. That is also its band gap.", "The transition across r²SCAN's least direct gap, at A, is forbidden or nearly so: its Kane energy 2|p|²/m is under 0.01 eV. No transition at that point up to 3.0 eV higher has a mean Kane energy of 1 eV.", "Direct absorption that is under 1 per μm, but can still matter in a thick piece, begins at the least direct gap of 3.98 eV.", "Some polarisation reaches 1 per μm at 4.27 eV, but from 4.30 to 6.87 eV none does, and only at 7.04 eV do they all. By axis, it is first reached at 6.90 eV across c and 6.89 eV along c. In between, the strongest absorption falls back to 0.00 per μm, at 5.54 eV.", "Up to 11 eV, the mean ε₂, smoothed by 0.1 eV, has peaks of 0.27 at 7.3 eV, 1.8 at 9.3 eV and 0.90 at 10.3 eV.", "The shift exceeds the gap that it corrects, so the strength of the absorption near the edge is uncertain. Where that absorption is strong, the index is uncertain too, even at long wavelengths. In a magnet one shift for all transitions is crude, and those within an ion's own shell, which colour many such crystals, are missing. Its magnetic order, with its orbitals, has less symmetry than the given structure, and so adds to any difference between polarisations. Domains, or warmth, would average that part out. With Pu, spin–orbit coupling could lower the edge by anything from almost nothing to about 1.2 eV, and no value from this spectrum is corrected for that. If p, d or f levels of Pu form a band edge, spin–orbit coupling mixes them, which can brighten a weak or forbidden transition, though not one that parity forbids, and can shrink the spread between polarisations. r²SCAN misplaces the f levels of Pu, so the transitions from or to them are unreliable.", "A weaker band lies below the main absorption, and the onset at 1 per μm may be either's.", "The remaining notes are on the crystal's structure and ground state.", "The ground state's moments on plutonium are the spins alone, without the orbital moments that spin–orbit coupling brings. The real moments on plutonium, and their order, may be quite different, or they may vanish.", "The magnetic order is undecided, since the lowest states are too close to rank with confidence.", "A distortion to a lower symmetry strains the crystal by up to 0.4% and shifts atoms by up to 0.03 Å, which is averaged out in the structure that is given."]}, "run_times": {"this_property": ["HSE06 single point with band energies, 2 runs (9 atoms, 50 k-points, bands at 5 k-points, spin-polarised): 3.6 to 3.8 min each on 16 vCPUs (AMD EPYC).", "PBEsol+U single point, 2 runs (9 atoms, 18 k-points, spin-polarised): 8 s each on 4 vCPUs (AMD EPYC).", "PBEsol+U search for the lowest filling of the orbitals (9 atoms, 18 k-points, spin-polarised, light settings): 18 s on 4 vCPUs (AMD EPYC).", "r²SCAN single point with independent-particle optics, 2 runs (9 atoms, 192 k-points, spin-polarised): 36 s (1 k-point for the optics, 28 empty bands) and 3.6 min (49 empty bands, k·p interpolation between the k-points) on 16 vCPUs (AMD EPYC).", "Together these used 3.1 vCPU-hours."]}}